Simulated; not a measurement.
{"formula": "Pb2ZrTiO6", "space_group": "R3m", "property": "a dopant's or impurity's charge states, levels and formation energy", "of": {"defect": "interstitial K"}, "series": ["Guests between the atoms in Pb2ZrTiO6 (R3m)", "K between the atoms in different crystals"], "results": {"r²SCAN": {"method": {"name": "r²SCAN supercell at one k-point, searched from several starting structures in PBEsol, corrected for its size, and set against HSE06's band edges", "program": "VASP 6.6.1 for the supercells and the alignment of the band edges, and our DFT code for the host's permittivities, gap in HSE06 and competing phases, with our own scripts for the search, the relaxations and the size correction", "known_error": "As it's run here, against 10 measured levels of interstitials (all in Si or Ge), this method was 0.08 eV off on average, or 7% of the gap (18% at worst), where guessing mid-gap is 27% off. Any that it didn't find in the gap (2) count as at its edge. That passed our mark. The tests of the method as it's run here weren't blind: the calculation, and our rules for which values count, were refined after results on those cases had been seen, though nothing was fitted to them. Formation energies were checked only for 8 interstitial 3d metals in Si, and were 0.43 eV (16%) from measured ones on average, and mostly too low.", "formation_energies": "They are VASP's, and aren't shifted to our DFT code's, since no repeat in that code gave one. Only one of the host's elements is set by our DFT code's formation energy of the host. VASP's PAW files here are lighter, and on 247 binary compounds such files' formation energies differed from our DFT code's by 2% on average, but by up to 0.6 eV an ion in oxides."}, "values": {"stable_charges": null, "transition_levels": null, "formation_energy_with_fermi_level_at_valence_band_top_eV": null, "formation_energy_with_fermi_level_in_mid_gap_eV": null}}, "HSE06": {"method": {"name": "HSE06 supercell at one k-point, with the atoms relaxed from where r²SCAN left them after a search in PBEsol, and corrected for its size", "program": "Our DFT code, after the semilocal runs in VASP 6.6.1, with our own scripts for the search, the relaxations and the size correction", "known_error": "As it's run here, against 9 measured levels of interstitials (all in Si or Ge), this method was 0.13 eV off on average, or 12% of the gap (28% at worst), where guessing mid-gap is 26% off. Any that it didn't find in the gap (2) count as at its edge. That missed our pass mark, since it lacked over a fifth of the levels. It gave no value for 1 more. The tests of the method as it's run here weren't blind: the calculation, and our rules for which values count, were refined after results on those cases had been seen, though nothing was fitted to them."}, "values": {"stable_charges": null, "transition_levels": null}}, "DD-RSH-CAM": {"method": {"name": "DD-RSH-CAM supercell at one k-point, with the atoms relaxed from where r²SCAN left them after a search in PBEsol, and corrected for its size", "program": "Our DFT code, after the semilocal runs in VASP 6.6.1, with our own scripts for the search, the relaxations and the size correction", "known_error": "As it's run here, against 9 measured levels of interstitials (all in Si or Ge), this method was 0.23 eV off on average, or 20% of the gap (54% at worst), and mostly too high, where guessing mid-gap is 26% off. Any that it didn't find in the gap (2) count as at its edge. That missed our pass mark, since it lacked over a fifth of the levels. It gave no value for 1 more. The tests of the method as it's run here weren't blind: the calculation, and our rules for which values count, were refined after results on those cases had been seen, though nothing was fitted to them."}, "values": {"stable_charges": null, "transition_levels": null}}}, "agreement": "No functional gave this defect settled charges or levels, so there are none to compare.", "explaining_quantities": {"about": "These are for the first supercell, and the charges that came out stable, except those whose energy is only an estimate. Each functional relaxes from the last one's structure, and stops once it's predicted to gain under 8 meV more (16 in r²SCAN, after its first step), so distances may be a few hundredths of an Å off its own minimum, or still the last one's. One k-point can split bonds that should be equal, by as much as 6% for a soft centre in a narrow gap, and so a splitting of that size doesn't show a real distortion. A guest's move off its site may be false too. Orbitals are Kohn–Sham ones at the supercell's one k-point, which misses the band edges, and count from that functional's own valence-band top with no correction for the cell's charge, so they aren't transition levels. The nearest atoms needn't all be bonded.", "host_band_edges_on_r²SCAN's_structure_with_the_mean_potentials_aligned": {"r²SCAN": {"valence_band_top_eV": 0.0, "conduction_band_bottom_eV": 2.99}, "HSE06": {"valence_band_top_eV": -0.43, "conduction_band_bottom_eV": 3.45}}, "r²SCAN": {"moments_and_shares": "within VASP's atomic spheres", "by_charge": {"+1": {"is_settled": false, "nearest_atoms_Å": {"O": [2.37, 2.38, 2.4, 2.42], "Pb": [2.8, 2.81], "Zr": [2.92]}, "largest_move_of_a_host_atom_Å": 1.03, "the_cell's_moment_μB": 0, "highest_filled_orbital": {"eV": -0.03, "percent_on_the_guest": 1}, "lowest_empty_orbital": {"eV": 2.99, "percent_on_the_guest": 1}}, "0": {"is_settled": false, "nearest_atoms_Å": {"O": [2.36, 2.37, 2.4, 2.46], "Pb": [2.79, 2.81], "Ti": [2.82]}, "largest_move_of_a_host_atom_Å": 0.98, "percent_of_the_trapped_carrier_on_the_guest": 3}, "-1": {"is_settled": false, "nearest_atoms_Å": {"O": [2.47, 2.47, 2.49, 2.54, 2.86, 2.97, 2.99], "Pb": [2.83], "Ti": [3.08], "Zr": [3.08]}, "largest_move_of_a_host_atom_Å": 1.66, "the_cell's_moment_μB": 0, "highest_filled_orbital": {"eV": 2.34, "percent_on_the_guest": 5}, "lowest_empty_orbital": {"eV": 2.94, "percent_on_the_guest": 0}}}}, "HSE06": {"moments_and_shares": "Hirshfeld's and Voronoi's, in our DFT code", "by_charge": {"+1": {"is_settled": false, "nearest_atoms_Å": {"O": [2.37, 2.38, 2.39, 2.41], "Pb": [2.8, 2.81]}, "largest_move_of_a_host_atom_Å": 1.02, "the_cell's_moment_μB": 0, "highest_filled_orbital": {"eV": -0.05, "percent_on_the_guest": 2}, "lowest_empty_orbital": {"eV": 3.95, "percent_on_the_guest": 0}}, "0": {"is_settled": false, "nearest_atoms_Å": {"O": [2.4, 2.41, 2.41, 2.42], "Pb": [2.81, 2.83], "Ti": [2.97]}, "largest_move_of_a_host_atom_Å": 0.95, "the_cell's_moment_μB": 1, "moment_on_the_guest_μB": 0.02, "highest_filled_orbital": {"eV": 2.12, "percent_on_the_guest": 2}, "lowest_empty_orbital": {"eV": 3.92, "percent_on_the_guest": 1}}, "-3": {"is_settled": false, "nearest_atoms_Å": {"O": [2.51, 2.52, 2.53, 2.59, 2.86, 2.89, 2.9, 2.92], "Pb": [2.83], "Zr": [3.12], "Ti": [3.12]}, "largest_move_of_a_host_atom_Å": 1.94, "the_cell's_moment_μB": 0, "highest_filled_orbital": {"eV": 2.52, "percent_on_the_guest": 4}, "lowest_empty_orbital": {"eV": 3.81, "percent_on_the_guest": 1}}}}, "DD-RSH-CAM": {"moments_and_shares": "Hirshfeld's and Voronoi's, in our DFT code", "by_charge": {"+1": {"is_settled": false, "nearest_atoms_Å": {"O": [2.37, 2.37, 2.38, 2.4], "Pb": [2.82, 2.83]}, "largest_move_of_a_host_atom_Å": 1.06, "the_cell's_moment_μB": 0, "highest_filled_orbital": {"eV": -0.01, "percent_on_the_guest": 2}, "lowest_empty_orbital": {"eV": 4.61, "percent_on_the_guest": 1}}, "0": {"is_settled": false, "nearest_atoms_Å": {"O": [2.39, 2.4, 2.41, 2.42], "Pb": [2.81, 2.84], "Ti": [2.98]}, "largest_move_of_a_host_atom_Å": 0.96, "the_cell's_moment_μB": 1, "moment_on_the_guest_μB": 0.02, "highest_filled_orbital": {"eV": 1.36, "percent_on_the_guest": 1}, "lowest_empty_orbital": {"eV": 4.58, "percent_on_the_guest": 1}}, "-3": {"is_settled": false, "nearest_atoms_Å": {"O": [2.52, 2.52, 2.53, 2.59, 2.89, 2.89, 2.9, 2.91], "Pb": [2.84], "Ti": [3.12], "Zr": [3.12]}, "largest_move_of_a_host_atom_Å": 1.94, "the_cell's_moment_μB": 0, "highest_filled_orbital": {"eV": 2.59, "percent_on_the_guest": 4}, "lowest_empty_orbital": {"eV": 4.36, "percent_on_the_guest": 1}}}}}, "structure": {"host": {"relaxed_in": "r²SCAN", "relaxed_by": "our DFT code", "cell": {"a": 5.734, "c": 14.243}, "sites": [["Pb", "3a", 0, 0, 0], ["Pb", "3a", 0, 0, 0.4975], ["Zr", "3a", 0, 0, 0.7297], ["Ti", "3a", 0, 0, 0.2297], ["O", "9b", 0.1667, 0.8333, 0.2936], ["O", "9b", 0.1768, 0.8232, 0.7988]], "starting_structure": "a calculated one from the Materials Project"}, "defect_in_r²SCAN": {"supercell_vectors_Å": [[5.734, -6.621, -4.748], [-2.867, 8.276, -4.748], [5.734, 6.621, 4.748]], "the_16_nearest_atoms_from_the_guest_by_charge_Å": {"+1, not settled": [["O", 1.63, -1.13, 1.3], ["O", -0.12, 2.03, 1.22], ["O", -0.15, -1.92, -1.42], ["O", -1.68, 0.91, -1.48], ["Pb", -2.09, -1.09, 1.51], ["Pb", 1.89, 1.15, -1.73], ["Zr", 1.38, 0.9, 2.41], ["Ti", 1.46, -2.6, -0.01], ["Ti", -1.54, 2.64, 0.06], ["Zr", -1.58, -0.88, -2.5], ["O", 2.62, -1.57, -1.29], ["O", 2.84, 1.54, 1.01], ["O", -0.24, 0.02, 3.41], ["O", -2.89, 1.55, 0.97], ["O", -0.03, -3.42, 0.95], ["O", -0.25, 3.33, -1.32]], "0, not settled": [["O", -0.24, -1.82, -1.48], ["O", 1.59, -0.89, 1.51], ["O", -0.14, 2.09, 1.17], ["O", -1.67, 1.11, -1.42], ["Pb", 1.8, 1.35, -1.64], ["Pb", -2.17, -0.86, 1.57], ["Ti", 1.33, -2.49, -0.04], ["Zr", 1.31, 1.03, 2.46], ["Zr", -1.67, -0.68, -2.47], ["O", 2.58, -1.33, -1.18], ["Ti", -1.59, 2.74, 0.1], ["O", -0.11, -3.26, 1.01], ["O", 2.81, 1.7, 1.07], ["O", -2.94, 1.65, 0.98], ["O", -0.3, 0.22, 3.52], ["O", -3.12, -1.47, -1.25]], "-1, not settled": [["O", 0.93, -1.24, -1.92], ["O", -0.75, 1.39, -1.9], ["O", 0.87, 2.28, 0.51], ["O", 2.45, -0.38, 0.55], ["Pb", -1.8, -1.07, 1.91], ["O", 0.81, -2.69, 0.56], ["O", -2.03, -1.23, -1.78], ["O", -2.0, 2.16, 0.51], ["Ti", 2.25, -2.04, -0.49], ["Zr", -0.63, -0.38, -2.99], ["O", 0.75, 0.34, 2.99], ["Ti", -0.63, 3.01, -0.5], ["Zr", 2.19, 1.28, 1.91], ["Pb", 2.44, 1.5, -1.55], ["O", -3.63, -0.28, 0.34], ["O", -2.17, -3.07, 0.44]]}}}, "notes": {"on all the methods": ["Charges from +1 to −3 were calculated, in a supercell of 60 atoms whose images lie 10.0 Å apart. There, at one mean-value k-point, away from Γ, VASP relaxed 36 defect structures with PBEsol, and then, with r²SCAN, the best at each charge that the defect held. A relaxation stops, often at its first step in the second functional, once it is predicted to gain under 4 meV more in the first or 8 meV in the second (16 after its first step), and that gain is counted. One that runs out of steps may have up to 50 meV left. The size correction (after Kumagai and Oba) uses a static permittivity of 30 to 177 by axis.", "Only its likeliest places were calculated, so a lower one may have been missed.", "A guest that takes a host atom's site, and leaves that atom between the others, can count as this defect too, but the search often misses such forms. The values aren't compared with those of the two as separate defects, which may cost less.", "Only the nearest neighbours are listed, so longer bonds may be left out.", "Every value leaves out spin–orbit coupling, which in r²SCAN narrows the host's gap by 0.03 eV (1%).", "The host was relaxed with its symmetry kept. On a coarser k-mesh that both codes took, VASP's gap with the supercell's PAW files differs from our DFT code's in HSE06 by −0.056 eV (−1.4%), and in DD-RSH-CAM by +0.013 eV (+0.3%). The conduction-band bottom is set by our DFT code's gap, so depths below it from VASP's cells would change by as much against VASP's own.", "DD-RSH-CAM's share of exact exchange comes from the electronic permittivity in r²SCAN, and wasn't made self-consistent. Fitted to the screening in the random-phase approximation on r²SCAN's bands, its inverse range is 1.40 Å⁻¹.", "The search can miss a lower structure. In the quickest 59 settled defects of a random sample, twelve further random starting structures at each charge that they held lowered the least energy at some Fermi level by over 0.1 eV in 8, in r²SCAN's first supercell, and by up to 1.3 eV (26% of that gap). This record's search had no such random structures.", "To scale any error here, 0.1 eV is 2.6% of this crystal's gap in HSE06. The tests and other runs of ours that the methods' notes cite mostly used earlier builds of the programs."], "on r²SCAN": ["The band edges are HSE06's, by our DFT code, 3.9 eV apart, with the top placed by VASP. Aligned by the mean electrostatic potential, HSE06's valence-band top lies 0.43 eV below r²SCAN's, and its conduction-band bottom 0.46 eV above r²SCAN's, whose gap is 2.99 eV with the supercell's settings. Unless it is said below, a deep level stays put while those edges move, so its depth changes by that edge's shift.", "The defect's levels aren't settled, since at a charge of −3 a rearrangement reached the far half of the cell. Started from the same rearrangement, the perfect supercell gains nothing that matters in PBEsol, so the rearrangement is the defect's own, and reaches too far for this cell.", "The study goes on without counting those runs of the defect, so none of the numbers below is settled. As the Fermi level rises through the gap, the defect's charge goes from +1 to 0, then −1. (+1/0) lies 3.22 eV above the valence-band top and 0.66 eV below the conduction-band bottom: its electron traps itself on a single Ti (one with 6 O neighbours). That comes from the closed shell's own orbital, counted from the band edge, which avoids the self-interaction that spreads such a carrier. This level moves with that edge, so HSE06's shift is no part of its depth. (0/−1) isn't settled: it comes out 3.64 eV above the valence-band top and 0.24 eV below the conduction-band bottom, but would move towards the trapped electron's level by as much as that one is too deep. The crossing (+1/−1) doesn't depend on that, and lies 3.43 eV above the valence-band top. But one of the defect's orbitals is on the border between those that move with their band edge and those that don't, which leaves its deepest level unsettled. A missing state could only deepen the donor level.", "At a charge of +1, it has 4 O at 2.37 to 2.42 Å and 2 Pb at 2.81 Å, and one Pb atom has moved 1.0 Å away from it. At a charge of −1, it has 7 O at 2.47 to 2.99 Å and 1 Pb at 2.83 Å, and one Pb atom has moved 1.7 Å away from it. At a charge of 0 the defect has the trapped electron. 84% of its orbital is on one Ti. The Ti's 6 bonds to O, of 1.83 to 2.26 Å, change by between −0.02 and +0.27 Å. Farther out, one Pb at 3.42 Å moves most, by 0.29 Å.", "Formation energy, not settled: 4.39 eV with the Fermi level in mid-gap (2.45 eV at the valence-band top and 5.42 eV at the conduction-band bottom), under the conditions of growth that favour the defect most, with a chemical potential, counted from the element at 0 K, of −1.68 eV for K, in equilibrium with elemental Pb, solid PbO from the Materials Project, solid PbTiO₃ from the Materials Project and solid K₂Ti₃O₇ (structure by analogy). These energies put the crystal 31 meV per atom above its competing phases of other formulas, so it is taken as level with them, which narrows the chemical potentials' range or fixes them.", "At a charge of 0 the defect can capture a hole from the valence-band top, which frees 3.22 eV. Its luminescence isn't settled, since its levels aren't, so these numbers are only for information. The atoms then move, by 5.6 amu^½ Å in mass-weighted distance, and give 0.75 eV to phonons, so the emission peaks at 2.47 eV. Of that relaxation, 0.29 eV is the correction for the cell's size, mostly for the ions' polarisation beyond it. The motion and its forces are only those within the cell. By the forces that set off that motion, the phonons' mean energy is 75 meV, and so the Huang–Rhys factor is 9.9. That makes the band 0.56 eV wide at half its height in the cold, and 0.59 eV at 300 K. The two states' parabolas cross 2.0 eV up, which is the classical barrier to capture without light. Any error in HSE06's gap passes into these energies.", "At a charge of −1, −2 and −3 at least one starting structure didn't settle, or moved atoms too far out for this cell, and is left out. At a charge of −1 the defect has more electrons than its kind usually holds. The extra electrons may be trapped on the host's atoms beside it, and no run shows whether they would be lower if trapped far away.", "These further numbers aren't settled. A state at a charge of −3 isn't counted, since a rearrangement reached the far half of the cell. If it is counted, then by r²SCAN's own states, at +1, 0, −1 and −3, without the trapped one, (+1/−3) lies 0.62 eV below the conduction-band bottom.", "The chemical potentials rest on energies at 0 K in r²SCAN, by our DFT code, of the elements, the host and any competing phases, each relaxed within its symmetry and searched for lower magnetic states in small cells. Those phases were picked from lists of known and predicted crystals by earlier calculations and learned potentials' estimates, so one may have been missed. Unmeasured cells that seem to be only the host with a little of the guest weren't counted.", "The potentials depend on a compound of which our lists have no measured structure. If it isn't really so stable, the defect would usually cost less."], "on HSE06": ["The defect's levels aren't settled, since at a charge of −3 a rearrangement reached the far half of the cell. Started from the same rearrangement, the perfect supercell gains nothing that matters in PBEsol, so the rearrangement is the defect's own, and reaches too far for this cell. The study goes on without counting those runs of the defect, so none of the numbers below is settled.", "Our DFT code then relaxed the perfect cell and six of the defect's structures in HSE06, on the same lattice. The perfect cell's atoms moved by up to 0.04 Å, which gained 0.07 eV, and the defect's structures were given the same moves beforehand. The valence-band top and the gap of 3.92 eV are HSE06's by our DFT code for the crystal's own cell, whose atoms were relaxed likewise, but on a k-mesh and with its symmetry kept. That widened the gap by 0.04 eV.", "At each structure's end our DFT code searched for a lower electronic state, with the net spin free. The atoms were held in that search, so it can miss a state that is lower only once they have moved. For the states that count it found none more than 0.03 eV lower.", "As the Fermi level rises through the gap, the defect's charge goes from +1 to 0, then −3. (+1/0) lies 3.07 eV above the valence-band top and 0.84 eV below the conduction-band bottom. (0/−3) isn't settled: at a charge of −2, its hole might trap itself in so polar a crystal, and no distortion that would trap it was calculated. Whatever that state's energy, the charges −1 and −3 cross 3.46 eV above the valence-band top and 0.46 eV below the conduction-band bottom. The charge of 0 may not be stable at all, since the state at a charge of −2 may lie lower.", "Counting from the valence-band top, the study from r²SCAN's energies, in HSE06's gap of 3.88 eV on r²SCAN's structure, has (+1/0) at 3.22 eV; (0/−1) unsettled at 3.64 eV. That study's energy at a charge of 0 isn't plain r²SCAN's, whose self-interaction tends to spread a carrier. The trapped electron's energy is taken from its orbital, as calculated in the same structure without that carrier.", "At a charge of +1, it has 4 O at 2.37 to 2.41 Å and 2 Pb at 2.81 Å, and one Pb atom has moved 1.0 Å away from it. At a charge of 0, with one unpaired electron and 83% of the atoms' spin on one Ti, it has 4 O at 2.41 Å and 2 Pb at 2.82 Å, and one Pb atom has moved 0.9 Å away from it. At a charge of −3, it has 8 O at 2.51 to 2.92 Å and 1 Pb at 2.83 Å, and one Pb atom has moved 1.9 Å away from it.", "The defect's own relaxation in HSE06 gained 0.08 eV at +1, 0.33 eV at 0, 0.11 eV at −1 and 0.10 eV at −3. With self-interaction taken out, the study in r²SCAN traps an electron 0.66 eV from the conduction-band bottom, at a charge of 0. Methods can differ by half an eV or more on such a carrier, even on one structure.", "At a charge of 0 the defect can capture a hole from the valence-band top, which frees 3.07 eV. Its luminescence isn't settled, since its levels aren't, so these numbers are only for information. The atoms then move, by 13.0 amu^½ Å in mass-weighted distance, and give 0.97 eV to phonons, so the emission peaks at 2.11 eV. Of that relaxation, 0.32 eV is the correction for the cell's size, mostly for the ions' polarisation beyond it. The motion and its forces are only those within the cell. By the forces that set off that motion, the phonons' mean energy is 73 meV, and so the Huang–Rhys factor is 13. That makes the band 0.63 eV wide at half its height in the cold, and 0.66 eV at 300 K. The two states' parabolas cross 1.1 eV up, which is the classical barrier to capture without light. Any error in HSE06's gap passes into these energies.", "At a charge of −1, −2 and −3 at least one starting structure didn't settle, or moved atoms too far out for this cell, and is left out. At a charge of −3 the defect has more electrons than its kind usually holds. The extra electrons may be trapped on the host's atoms beside it, and no run shows whether they would be lower if trapped far away.", "These further numbers aren't settled. Another state at a charge of −3 isn't counted, since a rearrangement reached the far half of the cell before the hybrid's own relaxation. If it is counted, then by HSE06's own states, at +1, 0, −1 and −3, (0/−3) lies 0.49 eV below the conduction-band bottom."], "on DD-RSH-CAM": ["The defect's levels aren't settled, since at a charge of −3 a rearrangement reached the far half of the cell. Started from the same rearrangement, the perfect supercell gains nothing that matters in PBEsol, so the rearrangement is the defect's own, and reaches too far for this cell. The study goes on without counting those runs of the defect, so none of the numbers below is settled.", "Our DFT code then relaxed the perfect cell and six of the defect's structures in DD-RSH-CAM, on the same lattice. The perfect cell's atoms moved by up to 0.06 Å, which gained 0.17 eV, and the defect's structures were given the same moves beforehand. The valence-band top and the gap of 4.42 eV are DD-RSH-CAM's by our DFT code for the crystal's own cell, whose atoms were relaxed likewise, but on a k-mesh and with its symmetry kept. That widened the gap by 0.05 eV. DD-RSH-CAM's share of exact exchange falls from 100% at short range to 16% at long range, which is the inverse of the crystal's electronic permittivity, and is half way between at 0.3 Å. Where a band edge is made of d levels whose shell isn't full, DD-RSH-CAM's gap can be far too wide: by 1 to 3 eV in the monoxides from MnO to NiO (Liu et al., 2020, J. Phys.: Condens. Matter 32, 015502). In our tests it is 0.7 eV too wide in TiO₂, whose shell is empty, and in LiCoO₂, whose cobalt has no moment, it is 6.5 eV where HSE06 gives 4.2.", "At each structure's end our DFT code searched for a lower electronic state, with the net spin free. The atoms were held in that search, so it can miss a state that is lower only once they have moved. For the states that count it found none more than 0.03 eV lower.", "As the Fermi level rises through the gap, the defect's charge goes from +1 to 0, then −3. (+1/0) lies 3.14 eV above the valence-band top and 1.27 eV below the conduction-band bottom. (0/−3) isn't settled: at a charge of −2, its hole might trap itself in so polar a crystal, and no distortion that would trap it was calculated. Whatever that state's energy, the charges −1 and −3 cross 3.85 eV above the valence-band top and 0.56 eV below the conduction-band bottom. The charge of 0 may not be stable at all, since the state at a charge of −2 may lie lower.", "Counting from the valence-band top, the study from r²SCAN's energies, in HSE06's gap of 3.9 eV, has (+1/0) at 3.22 eV; (0/−1) unsettled at 3.64 eV. That puts (+1/0) 0.66 eV below HSE06's conduction-band bottom. That study's energy at a charge of 0 isn't plain r²SCAN's, whose self-interaction tends to spread a carrier. The trapped electron's energy is taken from its orbital, as calculated in the same structure without that carrier.", "At a charge of +1, it has 4 O at 2.37 to 2.40 Å and 2 Pb at 2.82 Å, and one Pb atom has moved 1.1 Å away from it. At a charge of 0, with one unpaired electron and 85% of the atoms' spin on one Ti, it has 4 O at 2.39 to 2.42 Å and 2 Pb at 2.81 to 2.84 Å, and one Pb atom has moved 1.0 Å away from it. At a charge of −3, it has 8 O at 2.52 to 2.91 Å and 1 Pb at 2.84 Å, and one Pb atom has moved 1.9 Å away from it.", "The defect's own relaxation in DD-RSH-CAM gained 0.21 eV at +1, 0.54 eV at 0, 0.24 eV at −1 and 0.27 eV at −3. With self-interaction taken out, the study in r²SCAN traps an electron 0.66 eV from the conduction-band bottom, at a charge of 0. Methods can differ by half an eV or more on such a carrier, even on one structure.", "At a charge of 0 the defect can capture a hole from the valence-band top, which frees 3.14 eV. Its luminescence isn't settled, since its levels aren't, so these numbers are only for information. The atoms then move, by 13.8 amu^½ Å in mass-weighted distance, and give 1.16 eV to phonons, so the emission peaks at 1.99 eV. Of that relaxation, 0.34 eV is the correction for the cell's size, mostly for the ions' polarisation beyond it. The motion and its forces are only those within the cell. By the forces that set off that motion, the phonons' mean energy is 73 meV, and so the Huang–Rhys factor is 16. That makes the band 0.69 eV wide at half its height in the cold, and 0.73 eV at 300 K. The two states' parabolas cross 0.85 eV up, which is the classical barrier to capture without light. Any error in DD-RSH-CAM's gap passes into these energies.", "At a charge of −1, −2 and −3 at least one starting structure didn't settle, or moved atoms too far out for this cell, and is left out. At a charge of −3 the defect has more electrons than its kind usually holds. The extra electrons may be trapped on the host's atoms beside it, and no run shows whether they would be lower if trapped far away.", "These further numbers aren't settled. Another state at a charge of −3 isn't counted, since a rearrangement reached the far half of the cell before the hybrid's own relaxation. If it is counted, then by DD-RSH-CAM's own states, at +1, 0, −1 and −3, (0/−3) lies 0.53 eV below the conduction-band bottom."]}, "run_times": ["HSE06 single point, with a search for lower states, in our DFT code, 2 runs (60 to 61 atoms): 210 to 232 s each on 8 vCPUs (AMD EPYC, Intel Xeon).", "HSE06 relaxation, with a search for lower states, in our DFT code, 9 runs (60 to 61 atoms): 218 to 2,462 s each on 8 vCPUs (AMD EPYC, Intel Xeon).", "HSE06 band edges of the host in our DFT code (10 atoms): 26 s on 16 vCPUs (AMD EPYC).", "HSE06 relaxation of the host's own cell in our DFT code (10 atoms): 149 s on 8 vCPUs (Intel Xeon).", "HSE06 band edges of the host in our DFT code (10 atoms): 80 s on 8 vCPUs (Intel Xeon).", "DD-RSH-CAM single point, with a search for lower states, in our DFT code, 2 runs (60 to 61 atoms): 368 to 562 s each on 8 vCPUs (AMD EPYC, Intel Xeon).", "DD-RSH-CAM relaxation, with a search for lower states, in our DFT code, 9 runs (60 to 61 atoms): 348 to 7,125 s each on 8 vCPUs (AMD EPYC, Intel Xeon).", "DD-RSH-CAM band edges of the host in our DFT code (10 atoms): 46 s on 16 vCPUs (AMD EPYC).", "DD-RSH-CAM relaxation of the host's own cell in our DFT code (10 atoms): 126 s on 8 vCPUs (AMD EPYC).", "DD-RSH-CAM band edges of the host in our DFT code (10 atoms): 94 s on 8 vCPUs (AMD EPYC)."]}